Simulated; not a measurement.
{"formula": "Sr2ScNpO6", "space_group": "P2_1/c", "property": "magnetic ground state among collinear orders", "method": {"name": "r²SCAN", "program": "dft", "known_error": "On compounds of Ce, Yb and the actinides in our tests, it told rightly whether a magnet has a net moment or is an antiferromagnet in 29 of 41, and gave moments to 30 of 43 that have no magnetic order."}, "notes": ["The moments are spins alone, and a site's is that within a sphere whose radius is about 0.4 of its atom's shortest bond.", "A label such as O1 counts that element's sites, in the structure's order.", "The values with spin–orbit coupling rest on a further run, with no atom moved and the spins started along c. All the others leave it out. A small change in an actinide's spin doesn't show that the coupling matters little.", "A partly filled 5f shell has several states in r²SCAN, and a calculation can end in one that is up to 0.1 eV per atom above the lowest, with another gap and another ranking of the magnetic orders.", "The moments on neptunium are the spins alone, without the orbital moment, which opposes the spin and is usually as large or larger. The real moments on neptunium, and their order, may be quite different, or they may vanish.", "r²SCAN puts the filled 5f levels of neptunium too high and the empty ones too low, so the real gap may be much wider than r²SCAN's, as it was by 1.5 to 2 eV in our tests of three dioxides."], "caution": "Some of these results are doubtful; see the notes after them.", "structure": {"cell": {"a": 5.852, "b": 5.884, "c": 10.143, "beta": 125.41}, "sites": [["Sr", "4e", 0.2423, 0.0355, 0.7493], ["Sc", "2a", 0, 0, 0], ["Np", "2d", 0.5, 0, 0.5], ["O", "4e", 0.1671, 0.2107, 0.4588], ["O", "4e", 0.2431, 0.7104, 0.4567], ["O", "4e", 0.3312, 0.0228, 0.2488]], "relaxed_in": "r²SCAN", "starting_structure": "a calculated one from the Alexandria database"}, "values": {"magnetic_order": "antiferromagnetic", "kind_of_order_is_decided_in_this_method": true, "net_moment_μB_per_formula_unit": 0.0, "site_moments_μB": {"Np": [1.81, -1.81], "O1": [0.03, -0.03], "O2": [0.03, -0.03], "O3": [0.03, -0.03]}, "with_spin_orbit": {"sizes_of_spin_moments_μB": {"Np": 1.67}}, "without_it_on_the_same_k_points": {"sizes_of_spin_moments_μB": {"Np": 1.81}}, "list_of_orders": [{"order": "the ground state's order (spins opposed in 3/5 of the Np–Np pairs at 5.86 Å and none at 5.88 Å)", "energy_meV_per_magnetic_atom": -0.5}, {"order": "spins opposed in 2/5 of the Np–Np pairs at 5.86 Å and none at 5.88 Å", "energy_meV_per_magnetic_atom": 0.0}, {"order": "parallel spins", "energy_meV_per_magnetic_atom": 0}, {"order": "spins opposed in 2/5 of the Np–Np pairs at 5.86 Å and all at 5.88 Å", "energy_meV_per_magnetic_atom": 0.1}]}, "ground_state": {"method": "r²SCAN", "program": "dft", "energy_above_hull_meV_per_atom": 0}, "notes_on_the_results": {"notes": ["By their coarse meshes of k-points, the list's energies can be several meV off.", "The lowest orders that were compared lie within 1 meV per magnetic atom of each other, so in this method the crystal would order only below about 10 K, if at all, unless other pairs of spins couple more strongly.", "Spins are opposed in 3/5 of the Np–Np pairs at 5.86 Å and in none at 5.88 Å. The spins form alternating (1 0 −2) layers, 4.8 Å apart.", "This is the lowest state found from nine collinear starts. The list's distances and energies, per Np, are from rougher runs with fewer k-points, on the structure relaxed from parallel spins. With the full k-points, and relaxed only where that promised a gain, this state lies 0.5 meV per Np below parallel spins. Relaxing this order promised next to no gain, so its structure is the one to which the parallel start relaxed. The list leaves out further states, from +0.3 up."]}}